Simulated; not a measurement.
{"formula": "LaNiAl3", "space_group": "I4mm", "property": "electric field gradients and quadrupole couplings", "method": {"name": "r²SCAN", "program": "our DFT code", "known_error": "In our tests on 74 crystals, 83 quadrupole couplings of various elements lay typically 10% from the measured ones, and within 25% four times in five, though small ones can be far off."}, "notes": ["The gradients are for atoms at rest. Vzz is the tensor's principal value of largest size. A coupling is the size of eQVzz/h, for the isotope's tabulated quadrupole moment Q (Stone, IAEA, INDC(NDS)-0833, 2021). A site's number counts its element's sites in the structure's order.", "The gradient at Ni is less sure than the known error says. In our repeats of gradients over 0.3 × 10²¹ V/m² that passed our other checks, our DFT code's and VASP's sizes differed by over a quarter at 17 of 48 sites of Ni and 12 of 44 of Ir, against 4% of all others."], "caution": "Some of these results are doubtful; see the notes after them.", "structure": {"cell": {"a": 4.284, "c": 10.494}, "sites": [["La", "2a", 0, 0, 0], ["Ni", "2a", 0, 0, 0.3623], ["Al", "2a", 0, 0, 0.5893], ["Al", "4b", 0, 0.5, 0.2543]], "relaxed_in": "r²SCAN", "starting_structure": "a calculated one from the Open Quantum Materials Database"}, "values": {"sites": {"La": {"Vzz_1e21_V_per_m2": 7.59, "asymmetry": 0.0, "isotope": "139La", "quadrupole_coupling_size_MHz": 37.8, "highest_NQR_line_MHz": 8.1}, "Ni": {"Vzz_1e21_V_per_m2": 1.44, "asymmetry": 0.0, "isotope": "61Ni", "quadrupole_coupling_size_MHz": 5.63, "highest_NQR_line_MHz": 2.82}, "Al1": {"Vzz_1e21_V_per_m2": -0.41, "asymmetry": 0.0, "Vzz_axis": "along c (towards a neighbouring Ni)", "isotope": "27Al", "quadrupole_coupling_size_MHz": 1.44, "highest_NQR_line_MHz": 0.433}, "Al2": {"Vzz_1e21_V_per_m2": 2.33, "asymmetry": 0.07, "Vzz_axis": "at right angles to c", "isotope": "27Al", "quadrupole_coupling_size_MHz": 8.27, "highest_NQR_line_MHz": 2.48}}}, "ground_state": {"method": "r²SCAN", "program": "our DFT code", "energy_above_hull_meV_per_atom": 46, "magnetic_order": "none"}, "notes_on_the_results": {"notes": ["By Löwdin's projections, Al1's p orbital along the axis of Vzz holds 0.75 electrons, and the two across it 0.73 each on average; Al2's p orbital along the axis of Vzz holds 0.65 electrons, and the two across it 0.80 each on average. These counts move charge from anions to cations, so they compare only between sites with like neighbours, and to about 0.03 electron. In our tests an imbalance of under 0.2 electron followed the gradient poorly.", "At La and Ni, a coarser mesh of k-points may change the gradient by up to a quarter, or by 0.04 × 10²¹ V/m² where it is small.", "The remaining notes are on the crystal's structure and ground state.", "Another structure of this formula, one built by analogy with a form of SmNiAl₃, in space group Pnma, lies 9 meV per atom below the crystal."]}, "run_times": {"this_property": ["Our DFT code, r²SCAN single point with electric field gradients, 2 runs (5 atoms): 36 s (1,944 k-points) and 62 s (4,000 k-points) on 4 vCPUs (Intel Xeon).", "Our DFT code, r²SCAN single point (5 atoms, 864 k-points): 11 s on 4 vCPUs (AMD EPYC).", "Together these used 7.3 vCPU-minutes."]}}